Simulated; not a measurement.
{"formula": "Na3MnCr3O8", "space_group": "R-3m", "property": "Bader charges", "method": {"name": "r²SCAN+U (U = 1.7 eV on Mn and 1 eV on Cr), with Bader's analysis of the density", "program": "our DFT code", "known_error": "In our tests on over 100 crystals, our DFT code's and VASP's mean charges of an element differed by 0.01 e in the median, and by about 0.3 e at most, in perchlorates, where our DFT code's match a calculation with all the electrons."}, "notes": ["Sites are numbered by element in the order of the structure's list, and are given only where an element's atoms differ by 0.05 e or more.", "A Bader charge is not an oxidation state: in a salt it's usually smaller, and in an alloy it also counts how the atoms share the space.", "Our own script averages the atoms' charges, and gives any maximum of the density on a bond between two like atoms of a non-metal or metalloid to those atoms.", "The remaining notes are on the crystal's structure and ground state.", "A non-collinear magnetic order, of which none was calculated, may be lower.", "In our tests on oxides, the gap in r²SCAN with a U missed measured ones by 0.5 eV on average, and was about as often too wide as too narrow.", "r²SCAN+U can choose the wrong magnetic order, or give one to a crystal that really has none."], "caution": "The crystal's structure or ground state is in some doubt; see the notes after the results.", "values": {"mean_charges_e": {"Na": 0.87, "Mn": 1.95, "Cr": 1.84, "O": -1.26}, "charges_of_unlike_sites_e": {"O1": -1.33, "O2": -1.24}, "mean_basin_volumes_Å3": {"Na": 7.8, "Mn": 6.7, "Cr": 7.8, "O": 13.4}}, "structure": {"cell": {"a": 5.874, "c": 16.153}, "sites": [["Na", "9d", 0.5, 0, 0.5], ["Mn", "3a", 0, 0, 0], ["Cr", "9e", 0.5, 0, 0], ["O", "6c", 0, 0, 0.2677], ["O", "18h", 0.1601, 0.8399, 0.063]], "relaxed_in": "r²SCAN+U (U = 1.7 eV on Mn and 1 eV on Cr)", "starting_structure": "a calculated one, made by putting other elements into a structure from the Materials Project or the Crystallography Open Database and relaxing it with the learned potential PET-OMat"}, "ground_state": {"method": "r²SCAN+U", "program": "our DFT code", "energy_above_hull_meV_per_atom": 0, "magnetic_order": "antiferromagnetic"}, "notes_on_the_results": {"notes": ["The remaining notes are on the crystal's structure and ground state.", "In its magnetic order, a distortion shifts atoms by up to 0.02 Å, which is averaged out in the structure that is given."]}, "run_times": {"this_property": ["Our DFT code, r²SCAN+U single point with Bader charges (30 atoms, 160 k-points, spin-polarised): 1.9 min on 16 vCPUs (AMD EPYC)."]}}